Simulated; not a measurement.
{"formula": "Y2FeB6", "space_group": "Pbam", "property": "plasma frequency and Fermi velocity", "method": {"name": "r²SCAN", "program": "The DFT code and BoltzTraP2 26.3.1", "known_error": "In our tests on 28 metals, its plasma frequencies missed the measured ones by 13% in the median and were mostly too high, most of all in the magnets Fe and FeSn, at 1.7 and 2.6 times the measured."}, "notes": ["BoltzTraP2 interpolated the bands from 680 irreducible k-points. The sums over the Fermi surface are at 300 K, without spin–orbit coupling. The plasma frequency is Drude's, unscreened. All electrons are taken to have one mean free path λ, which isn't calculated. Correlations that make electrons heavier are left out.", "The remaining notes are on the crystal's structure and ground state.", "r²SCAN puts the magnetic metals Cr, Fe and Co too low in energy beside many of their compounds, so one that has been made can seem unstable, most of all where that element is among its competing phases."], "values": {"plasma_frequency_eV": 1.53, "rms_fermi_velocity_1e5_m_per_s": 2.84, "resistivity_times_mean_free_path_1e-16_ohm_m2": 64.8, "lowest_plasma_frequency_eV": 1.34, "highest_plasma_frequency_eV": 1.66, "resistivity_times_mean_free_path_along_best_axis_1e-16_ohm_m2": 53.0, "resistivity_times_mean_free_path_along_worst_axis_1e-16_ohm_m2": 84.7}, "structure": {"cell": {"a": 9.106, "b": 11.454, "c": 3.554}, "sites": [["Y", "4g", 0.0566, 0.1288, 0], ["Y", "4g", 0.175, 0.4143, 0], ["Fe", "4g", 0.1386, 0.6791, 0], ["B", "4h", 0.0128, 0.2881, 0.5], ["B", "4h", 0.0545, 0.5685, 0.5], ["B", "4h", 0.1128, 0.9689, 0.5], ["B", "4h", 0.1333, 0.8133, 0.5], ["B", "4h", 0.211, 0.2328, 0.5], ["B", "4h", 0.2454, 0.5815, 0.5]], "relaxed_in": "r²SCAN", "starting_structure": "a calculated one from the Open Quantum Materials Database"}, "ground_state": {"method": "r²SCAN", "program": "dft", "energy_above_hull_meV_per_atom": 8, "magnetic_order": "none"}, "notes_on_the_results": {"notes": ["The plasma frequency is 1.66 eV along a, 1.56 along b and 1.34 along c, with a root mean square of 1.53. On their own k-mesh, these sums have 0.11 states per eV and atom at the Fermi level.", "The resistivity times λ is 53.0 × 10⁻¹⁶ Ω m² along a, 63.9 along b and 84.7 along c, with a harmonic mean of 64.8."]}, "run_times": {"this_property": ["r²SCAN single point with band energies, 7 runs (36 atoms, 144 k-points): from 12 s (bands at 50 k-points) to 73 s (bands at 680 k-points) on 16 vCPUs, summing to 4.0 min.", "BoltzTraP2, band interpolation and Boltzmann transport, 4 runs (36 atoms, 6 bands): from 3 s (50 irreducible k-points) to 5 s (680 irreducible k-points) on 4 vCPUs (AMD EPYC), summing to 16 s.", "Together these used 65 vCPU-minutes."]}}